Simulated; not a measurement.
{"formula": "C11H9F2NO2", "space_group": "P-1", "property": "electric field gradients and quadrupole couplings", "method": {"name": "r²SCAN+rVV10", "program": "dft", "known_error": "In our tests on 74 crystals, 83 quadrupole couplings of various elements lay typically 10% from the measured ones, and within 25% four times in five, though small ones can be far off."}, "notes": ["The gradients are for atoms at rest. Vzz is the tensor's principal value of largest size. A coupling is the size of eQVzz/h, for the isotope's tabulated quadrupole moment Q (Stone, IAEA, INDC(NDS)-0833, 2021). A site's number counts its element's sites in the structure's order.", "Our tests had no ²H, and no ¹⁴N in a molecule. Where water or a CH₃, NH₃ or NH₄ group turns, a measured coupling is an average, and can be far smaller.", "The remaining notes are on the crystal's structure and ground state.", "In a crystal of molecules, the gap in r²SCAN+rVV10 was typically 35 to 45% narrower than by G₀W₀ in our tests."], "values": {"sites": {"C1": {"Vzz_1e21_V_per_m2": 2.47, "asymmetry": 0.14}, "C2": {"Vzz_1e21_V_per_m2": 2.55, "asymmetry": 0.28}, "C3": {"Vzz_1e21_V_per_m2": 4.56, "asymmetry": 0.28}, "C4": {"Vzz_1e21_V_per_m2": 2.84, "asymmetry": 0.07}, "C5": {"Vzz_1e21_V_per_m2": 1.98, "asymmetry": 0.32}, "C6": {"Vzz_1e21_V_per_m2": -3.22, "asymmetry": 0.79}, "C7": {"Vzz_1e21_V_per_m2": 1.68, "asymmetry": 0.13}, "C8": {"Vzz_1e21_V_per_m2": -5.55, "asymmetry": 0.69}, "C9": {"Vzz_1e21_V_per_m2": -1.74, "asymmetry": 0.71}, "C10": {"Vzz_1e21_V_per_m2": 2.38, "asymmetry": 0.34}, "C11": {"Vzz_1e21_V_per_m2": -2.59, "asymmetry": 0.28}, "H1": {"Vzz_1e21_V_per_m2": 2.66, "asymmetry": 0.08, "isotope": "2H", "quadrupole_coupling_size_MHz": 0.184, "highest_NQR_line_MHz": 0.142}, "H2": {"Vzz_1e21_V_per_m2": 2.86, "asymmetry": 0.07, "isotope": "2H", "quadrupole_coupling_size_MHz": 0.198, "highest_NQR_line_MHz": 0.152}, "H3": {"Vzz_1e21_V_per_m2": 2.93, "asymmetry": 0.07, "isotope": "2H", "quadrupole_coupling_size_MHz": 0.203, "highest_NQR_line_MHz": 0.156}, "H4": {"Vzz_1e21_V_per_m2": 2.65, "asymmetry": 0.07, "isotope": "2H", "quadrupole_coupling_size_MHz": 0.183, "highest_NQR_line_MHz": 0.14}, "H5": {"Vzz_1e21_V_per_m2": 3.18, "asymmetry": 0.16, "isotope": "2H", "quadrupole_coupling_size_MHz": 0.22, "highest_NQR_line_MHz": 0.174}, "H6": {"Vzz_1e21_V_per_m2": 3.05, "asymmetry": 0.07, "isotope": "2H", "quadrupole_coupling_size_MHz": 0.211, "highest_NQR_line_MHz": 0.162}, "H7": {"Vzz_1e21_V_per_m2": 2.87, "asymmetry": 0.05, "isotope": "2H", "quadrupole_coupling_size_MHz": 0.198, "highest_NQR_line_MHz": 0.151}, "H8": {"Vzz_1e21_V_per_m2": 2.53, "asymmetry": 0.03, "isotope": "2H", "quadrupole_coupling_size_MHz": 0.175, "highest_NQR_line_MHz": 0.132}, "H9": {"Vzz_1e21_V_per_m2": 2.87, "asymmetry": 0.06, "isotope": "2H", "quadrupole_coupling_size_MHz": 0.198, "highest_NQR_line_MHz": 0.152}, "O1": {"Vzz_1e21_V_per_m2": -13.7, "asymmetry": 0.2, "isotope": "17O", "quadrupole_coupling_size_MHz": 8.51, "highest_NQR_line_MHz": 2.53}, "O2": {"Vzz_1e21_V_per_m2": 16.1, "asymmetry": 0.5, "isotope": "17O", "quadrupole_coupling_size_MHz": 9.99, "highest_NQR_line_MHz": 2.87}, "N": {"Vzz_1e21_V_per_m2": -5.86, "asymmetry": 0.36, "Vzz_axis": "at 90° to the line to its nearest atom, an H", "isotope": "14N", "quadrupole_coupling_size_MHz": 2.89, "highest_NQR_line_MHz": 2.43}, "F1": {"Vzz_1e21_V_per_m2": 27.5, "asymmetry": 0.11}, "F2": {"Vzz_1e21_V_per_m2": 27.3, "asymmetry": 0.12}}}, "structure": {"cell": {"a": 5.26, "b": 7.894, "c": 12.194, "alpha": 109.84, "beta": 92.55, "gamma": 101.47}, "sites": [["C", "2i", 0.0076, 0.0982, 0.1744], ["C", "2i", 0.0099, 0.0771, 0.2822], ["C", "2i", 0.2135, 0.6669, 0.1886], ["C", "2i", 0.227, 0.2006, 0.1442], ["C", "2i", 0.2368, 0.1615, 0.3633], ["C", "2i", 0.2665, 0.6621, 0.3786], ["C", "2i", 0.3103, 0.1718, 0.4791], ["C", "2i", 0.3682, 0.7568, 0.1145], ["C", "2i", 0.4381, 0.7204, 0.4873], ["C", "2i", 0.4532, 0.2864, 0.2216], ["C", "2i", 0.4548, 0.2665, 0.3312], ["H", "2i", 0.0307, 0.7123, 0.2012], ["H", "2i", 0.1608, 1.0018, 0.6957], ["H", "2i", 0.1658, 0.9633, 0.8891], ["H", "2i", 0.1718, 0.5167, 0.1466], ["H", "2i", 0.1783, 0.5797, 0.5757], ["H", "2i", 0.1961, 0.1117, 0.5335], ["H", "2i", 0.2163, 0.2134, 0.0586], ["H", "2i", 0.4249, 0.9078, 0.1527], ["H", "2i", 0.3781, 0.6337, 0.8007], ["O", "2i", 0.0449, 0.5668, 0.3605], ["O", "2i", 0.3755, 0.7251, 0.2983], ["N", "2i", 0.3528, 0.6641, 0.5768], ["F", "2i", 0.2224, 0.7069, 0.0082], ["F", "2i", 0.4092, 0.3087, 0.9068]], "relaxed_in": "r²SCAN+rVV10", "starting_structure": "a measured one from the Crystallography Open Database"}, "ground_state": {"method": "r²SCAN+rVV10", "program": "dft", "energy_above_hull_meV_per_atom": 262, "magnetic_order": "none"}, "notes_on_the_results": {"notes": ["By Löwdin's projections, N's p orbital along the axis of Vzz holds 1.53 electrons, and the two across it 1.24 each on average. These counts move charge from anions to cations, so they compare only between sites with like neighbours, and to about 0.03 electron. In our tests such counts followed large changes of a gradient, but not always those of about 10%.", "The remaining notes are on the crystal's structure and ground state.", "Its volume ends 9% smaller than in the measured structure from which it began. The calculation leaves out thermal and zero-point expansion."]}, "run_times": {"this_property": ["r²SCAN+rVV10 single point with electric field gradients (50 atoms, 105 k-points): 30 s on 16 vCPUs (AMD EPYC).", "r²SCAN+rVV10 single point (50 atoms, 105 k-points): 32 s on 16 vCPUs (AMD EPYC).", "Together these used 17 vCPU-minutes."]}}